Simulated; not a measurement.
{"formula": "AlV4S8", "space_group": "F-43m", "property": "electric field gradients and quadrupole couplings", "method": {"name": "r²SCAN", "program": "dft", "known_error": "In our tests on 74 crystals, none a known magnet or with a U, 83 quadrupole couplings lay typically 10% from the measured ones, but small ones can be far off, and in four salts with nearly degenerate d orbitals Fe's Mössbauer splittings were mostly 1.6 to 3 times too large."}, "notes": ["The gradients are for atoms at rest. Vzz is the tensor's principal value of largest size. A coupling is the size of eQVzz/h, for the isotope's tabulated quadrupole moment Q (Stone, IAEA, INDC(NDS)-0833, 2021). A site's number counts its element's sites in the structure's order.", "The gradients are those of the magnetic state, whose order, uneven filling of the orbitals or slight distortion can give a site a gradient or an asymmetry that the structure's symmetry forbids. Where it makes a site's atoms differ, the largest is given. An NQR line leaves out the hyperfine field of that order, which would split it.", "The remaining notes are on the crystal's structure and ground state.", "Without a U, r²SCAN can turn an insulating sulfide or selenide with moments into a metal, as r²SCAN did GaV₄S₈ in our tests, though most such metals had no gap in HSE06 either.", "r²SCAN can give a metal moments that are too large, or that the real one lacks, and can choose the wrong order."], "caution": "Some of these results are doubtful; see the notes after them.", "values": {"sites": {"Al": {"Vzz_1e21_V_per_m2": 0.0}, "V": {"Vzz_1e21_V_per_m2": -0.19, "asymmetry": 0.0, "Vzz_axis": "along ⟨111⟩", "isotope": "51V", "quadrupole_coupling_size_MHz": 0.233, "highest_NQR_line_MHz": 0.05}, "S1": {"Vzz_1e21_V_per_m2": 2.75, "asymmetry": 0.0, "isotope": "33S", "quadrupole_coupling_size_MHz": 4.61, "highest_NQR_line_MHz": 2.31}, "S2": {"Vzz_1e21_V_per_m2": -4.13, "asymmetry": 0.0, "isotope": "33S", "quadrupole_coupling_size_MHz": 6.92, "highest_NQR_line_MHz": 3.46}}}, "structure": {"cell": {"a": 9.699}, "sites": [["Al", "4a", 0, 0, 0], ["V", "16e", 0.3939, 0.3939, 0.3939], ["S", "16e", 0.1346, 0.1346, 0.1346], ["S", "16e", 0.6285, 0.6285, 0.6285]], "relaxed_in": "r²SCAN", "starting_structure": "a calculated one from the Materials Project"}, "ground_state": {"method": "r²SCAN", "program": "dft", "energy_above_hull_meV_per_atom": 0, "magnetic_order": "ferromagnetic"}, "notes_on_the_results": {"notes": ["At V, a coarser mesh of k-points changes the gradient by 18%.", "By Löwdin's projections, V's d orbitals hold 3.75 electrons, and dxy + dx²−y² − (dxz + dyz)/2 − dz² is −0.09, with z along the axis of Vzz. These counts move charge from anions to cations, so they compare only between sites with like neighbours, and to about 0.03 electron. A positive imbalance makes Vzz more positive, but uneven p orbitals, which aren't counted, often outweigh it.", "At S1 and S2, a coarser mesh of k-points may change the gradient by up to a quarter, or by 0.04 × 10²¹ V/m² where it is small.", "The remaining notes are on the crystal's structure and ground state.", "The V ions lie on a symmetry axis and, by a rough count from the net moment, may have their d level partly filled, and no run started from a Jahn–Teller distortion that alternates from ion to ion. So r²SCAN could have missed a gap that needs such a distortion, or an order of the orbitals or charges."]}, "run_times": {"this_property": ["r²SCAN single point with electric field gradients (13 atoms, 1,024 k-points, spin-polarised): 10 s on 16 vCPUs (AMD EPYC).", "r²SCAN single point with electric field gradients (13 atoms, 7×7×7 k-mesh, spin-polarised): 18 s on 4 vCPUs (AMD EPYC).", "r²SCAN single point (13 atoms, 432 k-points, spin-polarised): 21 s on 4 vCPUs (AMD EPYC).", "Together these used 5.3 vCPU-minutes."]}}